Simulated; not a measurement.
{"formula": "K2CdTl3", "space_group": "Cm", "property": "relaxed structure and formation energy", "method": {"name": "r²SCAN", "program": "our DFT code", "known_error": "On alloys and other crystals with few anions or none in our tests, it missed measured formation enthalpies by 0.05 eV per atom and volumes by 1.5% on average. Its competing phases and elements may have used any of our builds. Put on one zero, their energies agreed within 0.13 meV per atom in nine of ten, but about one magnetic run in fifty ended in another state."}, "notes": ["A learned potential took the relaxation's first steps, and DFT finished it. No distortion of lower symmetry was looked for, except any that an order of spins or orbitals brings, so the crystal may be unstable against one.", "The values with spin–orbit coupling rest on a further run, with no atom moved. All the others leave it out. In our tests on six compounds, our DFT code and VASP differed by 0.01 eV per atom on average in the coupling's effect on the formation energy.", "The hull is built from a list of measured and predicted phases of these elements, in the same method. Most of those were relaxed by a learned potential and then loosely by DFT, which in a few left the potential's cell as it was.", "Without spin–orbit coupling, which lowers free atoms of Tl, Pb, Bi and Po, the cohesive energy is too high.", "The states at the Fermi level are averaged over about 0.1 eV.", "A label such as K1 counts that element's sites, in the structure's order.", "The formation energy is relative to bcc K, hcp Cd and hcp Tl.", "Our list of phases has no other structure of this formula, so none was compared."], "values": {"formation_energy_eV_per_atom": -0.173, "energy_above_hull_meV_per_atom": 7, "cohesive_energy_eV_per_atom": 1.68, "band_gap_eV": 0.0, "states_at_fermi_level_per_eV_per_atom": 0.36, "unenhanced_sommerfeld_coefficient_mJ_per_K2_per_mol_of_atoms": 0.84, "density_g_per_cm3": 6.63, "volume_Å3_per_atom": 33.56, "magnetic_order": "none", "formation_energy_with_spin_orbit_eV_per_atom": -0.209, "band_gap_with_spin_orbit_eV": 0.0, "states_at_fermi_level_with_spin_orbit_per_eV_per_atom": 0.37, "dimensions_of_bonding": 3, "is_polar": true, "nearest_neighbours_Å": {"Cd–Tl": 3.03, "Tl–Tl": 3.09, "K–Tl": 3.6, "K–Cd": 3.62}, "neighbours": {"K1": "9 Tl at 3.60 to 3.87 Å, 3 Cd (2 at 3.91 and 1 at 3.98 Å) and 4 K (2 at 4.26 and 2 at 4.44 Å)", "K2": "3 Cd (2 at 3.62 and 1 at 3.63 Å), 9 Tl at 3.68 to 4.05 Å and 4 K (2 at 4.26 and 2 at 4.44 Å)", "Cd": "4 Tl (2 at 3.03, 1 at 3.05 and 1 at 3.14 Å) and 6 K at 3.62 to 3.98 Å", "Tl1": "3 Tl (2 at 3.09 and 1 at 3.19 Å), 1 Cd at 3.14 Å and 6 K at 3.68 to 3.87 Å", "Tl2": "1 Cd at 3.05 Å, 3 Tl (2 at 3.09 and 1 at 3.13 Å) and 6 K at 3.60 to 4.05 Å", "Tl3": "2 Cd at 3.03 Å, 2 Tl at 3.13 and 3.19 Å and 6 K at 3.69 to 3.89 Å"}, "lowest_mixture_of_other_formulas": [{"formula": "K14Cd9Tl21", "space_group": "P-62m", "share_of_atoms": 0.815, "formation_energy_eV_per_atom": -0.178, "structure_is_from": "the Materials Project"}, {"formula": "K8Tl11", "space_group": "R-3c", "share_of_atoms": 0.141, "formation_energy_eV_per_atom": -0.195, "structure_is_from": "the Materials Project"}, {"formula": "KTl2", "space_group": "Imma", "share_of_atoms": 0.044, "formation_energy_eV_per_atom": -0.178, "structure_is_from": "Alexandria"}], "energy_above_that_mixture_meV_per_atom": 7}, "structure": {"cell": {"a": 12.237, "b": 5.226, "c": 8.591, "beta": 132.86}, "sites": [["K", "2a", 0, 0, 0], ["K", "2a", 0.125, 0, 0.6216], ["Cd", "2a", 0.403, 0, 0.5835], ["Tl", "2a", 0.3987, 0, 0.2142], ["Tl", "2a", 0.715, 0, 0.0277], ["Tl", "2a", 0.732, 0, 0.4084]], "relaxed_in": "r²SCAN", "before_relaxation": {"source": "a calculated one from the Alexandria database", "space_group": "Cm", "cell": {"a": 12.427, "b": 5.335, "c": 8.692, "beta": 133.06}, "sites": [["K", "2a", 0, 0, 0], ["K", "2a", 0.1242, 0, 0.6229], ["Cd", "2a", 0.4019, 0, 0.5846], ["Tl", "2a", 0.3994, 0, 0.2166], ["Tl", "2a", 0.7165, 0, 0.0301], ["Tl", "2a", 0.7305, 0, 0.4094]]}}, "notes_on_the_results": {"notes": ["The relaxed crystal is itself among the listed phases, one from Alexandria.", "No moments survive from a start with parallel spins."]}, "run_times": {"relaxation_and_ground_state": ["The learned potential PET-MAD, first guess at the structure, which DFT may not use (6 atoms): 13 s on 4 vCPUs (Intel Xeon).", "Our DFT code, r²SCAN single point, 4 runs (6 atoms): from 14 s (160 k-points, light settings) to 40 s (480 k-points) on 4 vCPUs (Intel Xeon), summing to 1.7 min.", "Our DFT code, r²SCAN relaxation (6 atoms, 180 k-points, 5 steps): 12 s on 16 vCPUs (Intel Xeon).", "Our DFT code, r²SCAN single point with band energies (6 atoms, 256 k-points, bands at 324 k-points): 15 s on 16 vCPUs (Intel Xeon).", "Our DFT code, r²SCAN single point with density of states (6 atoms, 108 k-points, 864-point k-mesh for the density of states): 14 s on 16 vCPUs (Intel Xeon).", "Our DFT code, r²SCAN+SOC single point with density of states (6 atoms, 108 k-points, 864-point k-mesh for the density of states): 56 s on 16 vCPUs (Intel Xeon).", "Together these used 34 vCPU-minutes."]}}